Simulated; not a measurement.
{"material": "Ti in Ru", "family": "solutes and basal stacking faults in ruthenium and titanium", "design": {"metal": "Ru", "solute": "Ti"}, "subject": "A solute's effect on the basal stacking fault I₂ of an hcp metal", "method": "The DFT code: r²SCAN with PAW at 420 eV and Gaussian smearing of 0.2 eV, extrapolated to none. Periodic stacks of six basal layers of four atoms, with and without the intrinsic fault I₂, have their atoms relaxed in a fixed cell, on a mesh of 17×17×6 k-points in Ru and 15×15×6 in Ti. A solute's volume comes from the stress in a crystal of 96 atoms, which the learned potential PET-OMat (for Ru) or PET-MAD (for Ti) relaxes first. V, Cr, Mn, Fe and Co are given a starting spin. If that potential finds that a rattle lowers any stack with the solute, all four start from its rattled minima, on a coarser mesh.", "check_against_measurements": {"summary": "No measured slope was found for any hcp metal, so the checks are on others. Five solutes' slopes in Cu and Ag were off by 60% of their size, and the ratio between two pure fcc metals' faults by about 30%. A sixth slope, of Mg in Al (Kritzinger 1967), whose measured change is within its own error, was missed by 36 mJ/m² for each at.%. The one hcp metal with a measured fault, Co, came out with the wrong sign (−75 mJ/m², against 27, Korner 1983), and so isn't offered.", "properties": {"slope of the stacking-fault energy": {"bar": "unchecked", "least_change_taken_as_resolved": "20 mJ/m² per at.%"}}}, "limits": "All is at 0 K. The solute takes the place of a metal atom and lies at random, so it doesn't gather at the fault, and whether it would dissolve or precipitate isn't tested. Each solute has six images of itself two bond lengths away in its layer, with their spins parallel, and the slope is that between 0 and 4.2 at.%. A solute with spin starts from one state in each cell, and no lower one is sought.", "values": [{"property": "volume that one dissolved atom adds", "value": 1.793, "unit": "Å³"}, {"property": "stacking-fault energy of the pure metal", "value": 702.062, "unit": "mJ/m²"}, {"property": "slope of the stacking-fault energy", "value": -21.322, "unit": "mJ/m² per at.%"}], "report": "Ru is hcp here, with a = 2.704 Å, c = 4.262 Å and a bulk modulus of 339 GPa.\nIn the grain, Ti (in place of one Ru, 12 neighbours at 2.66–2.72 Å and the next at 3.77) changes the volume by +1.79 Å³, or +13% of one Ru atom's. The learned potential PET-OMat relaxed that cell, and r²SCAN relaxed it further.\nAt 0 K, the intrinsic stacking fault of pure Ru costs 702.1 mJ/m². With Ti as a quarter of the first, second or third layer from the fault, it costs 511.9, 633.0 or 694.8. Their mean, 613.2, stands for a random solution of 4.2 at.%, at that solution's own volume, so each at.% changes the fault's energy by -21.32 mJ/m².", "cells": [{"cell": "clean grain", "k_mesh": [5, 5, 5], "energy_eV": -565507.420461315, "stress_GPa": [[-0.1759, 0.0, -0.0], [0.0, -0.1759, -0.0], [-0.0, -0.0, -0.1115]], "total_site_moment_bohr_magnetons": 0.0, "start_made_by": "the ideal lattice", "start_angstrom": {"symbols": ["Ru", "Ru", "Ru", "Ru", "Ru", "Ru", "Ru", "Ru", "Ru", "Ru", "Ru", "Ru", "Ru", "Ru", "Ru", "Ru", "Ru", "Ru", "Ru", "Ru", "Ru", "Ru", "Ru", "Ru", "Ru", "Ru", "Ru", "Ru", "Ru", "Ru", "Ru", "Ru", "Ru", "Ru", "Ru", "Ru", "Ru", "Ru", "Ru", "Ru", "Ru", "Ru", "Ru", "Ru", "Ru", "Ru", "Ru", "Ru", "Ru", "Ru", "Ru", "Ru", "Ru", "Ru", "Ru", "Ru", "Ru", "Ru", "Ru", "Ru", "Ru", "Ru", "Ru", "Ru", "Ru", "Ru", "Ru", "Ru", "Ru", "Ru", "Ru", "Ru", "Ru", "Ru", "Ru", "Ru", "Ru", "Ru", "Ru", "Ru", "Ru", "Ru", "Ru", "Ru", "Ru", "Ru", "Ru", "Ru", "Ru", "Ru", "Ru", "Ru", "Ru", "Ru", "Ru", "Ru"], "cell": [[10.8148, 0.0, 0.0], [-5.4074, 9.365892, 0.0], [0.0, 0.0, 12.7848]], "positions": [[0.0, 0.0, 0.0], [0.0, 1.560982, 2.1308], [0.0, 0.0, 4.2616], [0.0, 1.560982, 6.3924], [0.0, 0.0, 8.5232], [0.0, 1.560982, 10.654], [-1.35185, 2.341473, 0.0], [-1.35185, 3.902455, 2.1308], [-1.35185, 2.341473, 4.2616], [-1.35185, 3.902455, 6.3924], [-1.35185, 2.341473, 8.5232], [-1.35185, 3.902455, 10.654], [-2.7037, 4.682946, 0.0], [-2.7037, 6.243928, 2.1308], [-2.7037, 4.682946, 4.2616], [-2.7037, 6.243928, 6.3924], [-2.7037, 4.682946, 8.5232], [-2.7037, 6.243928, 10.654], [-4.05555, 7.024419, 0.0], [-4.05555, 8.585401, 2.1308], [-4.05555, 7.024419, 4.2616], [-4.05555, 8.585401, 6.3924], [-4.05555, 7.024419, 8.5232], [-4.05555, 8.585401, 10.654], [2.7037, 0.0, 0.0], [2.7037, 1.560982, 2.1308], [2.7037, 0.0, 4.2616], [2.7037, 1.560982, 6.3924], [2.7037, 0.0, 8.5232], [2.7037, 1.560982, 10.654], [1.35185, 2.341473, 0.0], [1.35185, 3.902455, 2.1308], [1.35185, 2.341473, 4.2616], [1.35185, 3.902455, 6.3924], [1.35185, 2.341473, 8.5232], [1.35185, 3.902455, 10.654], [0.0, 4.682946, 0.0], [0.0, 6.243928, 2.1308], [0.0, 4.682946, 4.2616], [0.0, 6.243928, 6.3924], [0.0, 4.682946, 8.5232], [0.0, 6.243928, 10.654], [-1.35185, 7.024419, 0.0], [-1.35185, 8.585401, 2.1308], [-1.35185, 7.024419, 4.2616], [-1.35185, 8.585401, 6.3924], [-1.35185, 7.024419, 8.5232], [-1.35185, 8.585401, 10.654], [5.4074, 0.0, 0.0], [5.4074, 1.560982, 2.1308], [5.4074, 0.0, 4.2616], [5.4074, 1.560982, 6.3924], [5.4074, 0.0, 8.5232], [5.4074, 1.560982, 10.654], [4.05555, 2.341473, 0.0], [4.05555, 3.902455, 2.1308], [4.05555, 2.341473, 4.2616], [4.05555, 3.902455, 6.3924], [4.05555, 2.341473, 8.5232], [4.05555, 3.902455, 10.654], [2.7037, 4.682946, 0.0], [2.7037, 6.243928, 2.1308], [2.7037, 4.682946, 4.2616], [2.7037, 6.243928, 6.3924], [2.7037, 4.682946, 8.5232], [2.7037, 6.243928, 10.654], [1.35185, 7.024419, 0.0], [1.35185, 8.585401, 2.1308], [1.35185, 7.024419, 4.2616], [1.35185, 8.585401, 6.3924], [1.35185, 7.024419, 8.5232], [1.35185, 8.585401, 10.654], [8.1111, 0.0, 0.0], [8.1111, 1.560982, 2.1308], [8.1111, 0.0, 4.2616], [8.1111, 1.560982, 6.3924], [8.1111, 0.0, 8.5232], [8.1111, 1.560982, 10.654], [6.75925, 2.341473, 0.0], [6.75925, 3.902455, 2.1308], [6.75925, 2.341473, 4.2616], [6.75925, 3.902455, 6.3924], [6.75925, 2.341473, 8.5232], [6.75925, 3.902455, 10.654], [5.4074, 4.682946, 0.0], [5.4074, 6.243928, 2.1308], [5.4074, 4.682946, 4.2616], [5.4074, 6.243928, 6.3924], [5.4074, 4.682946, 8.5232], [5.4074, 6.243928, 10.654], [4.05555, 7.024419, 0.0], [4.05555, 8.585401, 2.1308], [4.05555, 7.024419, 4.2616], [4.05555, 8.585401, 6.3924], [4.05555, 7.024419, 8.5232], [4.05555, 8.585401, 10.654]]}, "relaxed_by_dft_angstrom": {"symbols": ["Ru", "Ru", "Ru", "Ru", "Ru", "Ru", "Ru", "Ru", "Ru", "Ru", "Ru", "Ru", "Ru", "Ru", "Ru", "Ru", "Ru", "Ru", "Ru", "Ru", "Ru", "Ru", "Ru", "Ru", "Ru", "Ru", "Ru", "Ru", "Ru", "Ru", "Ru", "Ru", "Ru", "Ru", "Ru", "Ru", "Ru", "Ru", "Ru", "Ru", "Ru", "Ru", "Ru", "Ru", "Ru", "Ru", "Ru", "Ru", "Ru", "Ru", "Ru", "Ru", "Ru", "Ru", "Ru", "Ru", "Ru", "Ru", "Ru", "Ru", "Ru", "Ru", "Ru", "Ru", "Ru", "Ru", "Ru", "Ru", "Ru", "Ru", "Ru", "Ru", "Ru", "Ru", "Ru", "Ru", "Ru", "Ru", "Ru", "Ru", "Ru", "Ru", "Ru", "Ru", "Ru", "Ru", "Ru", "Ru", "Ru", "Ru", "Ru", "Ru", "Ru", "Ru", "Ru", "Ru"], "cell": [[10.8148, 0.0, 0.0], [-5.4074, 9.365892, 0.0], [0.0, 0.0, 12.7848]], "positions": [[-0.0, -0.0, -0.0], [0.0, 1.560982, 2.1308], [-0.0, -0.0, 4.2616], [0.0, 1.560982, 6.3924], [-0.0, -0.0, 8.5232], [0.0, 1.560982, 10.654], [-1.35185, 2.341473, -0.0], [-1.35185, 3.902455, 2.1308], [-1.35185, 2.341473, 4.2616], [-1.35185, 3.902455, 6.3924], [-1.35185, 2.341473, 8.5232], [-1.35185, 3.902455, 10.654], [-2.7037, 4.682946, -0.0], [-2.7037, 6.243928, 2.1308], [-2.7037, 4.682946, 4.2616], [-2.7037, 6.243928, 6.3924], [-2.7037, 4.682946, 8.5232], [-2.7037, 6.243928, 10.654], [-4.05555, 7.024419, -0.0], [-4.05555, 8.585401, 2.1308], [-4.05555, 7.024419, 4.2616], [-4.05555, 8.585401, 6.3924], [-4.05555, 7.024419, 8.5232], [-4.05555, 8.585401, 10.654], [2.7037, -0.0, -0.0], [2.7037, 1.560982, 2.1308], [2.7037, -0.0, 4.2616], [2.7037, 1.560982, 6.3924], [2.7037, -0.0, 8.5232], [2.7037, 1.560982, 10.654], [1.35185, 2.341473, -0.0], [1.35185, 3.902455, 2.1308], [1.35185, 2.341473, 4.2616], [1.35185, 3.902455, 6.3924], [1.35185, 2.341473, 8.5232], [1.35185, 3.902455, 10.654], [-0.0, 4.682946, -0.0], [0.0, 6.243928, 2.1308], [-0.0, 4.682946, 4.2616], [0.0, 6.243928, 6.3924], [-0.0, 4.682946, 8.5232], [0.0, 6.243928, 10.654], [-1.35185, 7.024419, -0.0], [-1.35185, 8.585401, 2.1308], [-1.35185, 7.024419, 4.2616], [-1.35185, 8.585401, 6.3924], [-1.35185, 7.024419, 8.5232], [-1.35185, 8.585401, 10.654], [5.4074, -0.0, -0.0], [5.4074, 1.560982, 2.1308], [5.4074, -0.0, 4.2616], [5.4074, 1.560982, 6.3924], [5.4074, -0.0, 8.5232], [5.4074, 1.560982, 10.654], [4.05555, 2.341473, -0.0], [4.05555, 3.902455, 2.1308], [4.05555, 2.341473, 4.2616], [4.05555, 3.902455, 6.3924], [4.05555, 2.341473, 8.5232], [4.05555, 3.902455, 10.654], [2.7037, 4.682946, -0.0], [2.7037, 6.243928, 2.1308], [2.7037, 4.682946, 4.2616], [2.7037, 6.243928, 6.3924], [2.7037, 4.682946, 8.5232], [2.7037, 6.243928, 10.654], [1.35185, 7.024419, -0.0], [1.35185, 8.585401, 2.1308], [1.35185, 7.024419, 4.2616], [1.35185, 8.585401, 6.3924], [1.35185, 7.024419, 8.5232], [1.35185, 8.585401, 10.654], [8.1111, -0.0, -0.0], [8.1111, 1.560982, 2.1308], [8.1111, -0.0, 4.2616], [8.1111, 1.560982, 6.3924], [8.1111, -0.0, 8.5232], [8.1111, 1.560982, 10.654], [6.75925, 2.341473, -0.0], [6.75925, 3.902455, 2.1308], [6.75925, 2.341473, 4.2616], [6.75925, 3.902455, 6.3924], [6.75925, 2.341473, 8.5232], [6.75925, 3.902455, 10.654], [5.4074, 4.682946, -0.0], [5.4074, 6.243928, 2.1308], [5.4074, 4.682946, 4.2616], [5.4074, 6.243928, 6.3924], [5.4074, 4.682946, 8.5232], [5.4074, 6.243928, 10.654], [4.05555, 7.024419, -0.0], [4.05555, 8.585401, 2.1308], [4.05555, 7.024419, 4.2616], [4.05555, 8.585401, 6.3924], [4.05555, 7.024419, 8.5232], [4.05555, 8.585401, 10.654]]}}, {"cell": "grain with one Ti", "site": "in place of one Ru, 12 neighbours at 2.66–2.72 Å and the next at 3.77", "energy_from_the_grain_eV": 0.0, "k_mesh": [5, 5, 5], "energy_eV": -562122.2689053409, "stress_GPa": [[-0.5748, -0.0, -0.0], [-0.0, -0.5748, -0.0], [-0.0, -0.0, -0.7212]], "total_site_moment_bohr_magnetons": 0.0, "start_made_by": "relaxation in the learned potential PET-OMat", "start_angstrom": {"symbols": ["Ti", "Ru", "Ru", "Ru", "Ru", "Ru", "Ru", "Ru", "Ru", "Ru", "Ru", "Ru", "Ru", "Ru", "Ru", "Ru", "Ru", "Ru", "Ru", "Ru", "Ru", "Ru", "Ru", "Ru", "Ru", "Ru", "Ru", "Ru", "Ru", "Ru", "Ru", "Ru", "Ru", "Ru", "Ru", "Ru", "Ru", "Ru", "Ru", "Ru", "Ru", "Ru", "Ru", "Ru", "Ru", "Ru", "Ru", "Ru", "Ru", "Ru", "Ru", "Ru", "Ru", "Ru", "Ru", "Ru", "Ru", "Ru", "Ru", "Ru", "Ru", "Ru", "Ru", "Ru", "Ru", "Ru", "Ru", "Ru", "Ru", "Ru", "Ru", "Ru", "Ru", "Ru", "Ru", "Ru", "Ru", "Ru", "Ru", "Ru", "Ru", "Ru", "Ru", "Ru", "Ru", "Ru", "Ru", "Ru", "Ru", "Ru", "Ru", "Ru", "Ru", "Ru", "Ru", "Ru"], "cell": [[10.8148, 0.0, 0.0], [-5.4074, 9.365892, 0.0], [0.0, 0.0, 12.7848]], "positions": [[0.000944, 0.003896, 0.004883], [0.000944, 1.573898, 2.149999], [0.000944, 0.003896, 4.251316], [0.000944, 1.560229, 6.397283], [0.000944, 0.003896, 8.54325], [0.000944, 1.573898, 10.644567], [-1.371252, 2.359578, 0.004883], [-1.350691, 3.907614, 2.140515], [-1.355632, 2.345795, 4.274762], [-1.351191, 3.908666, 6.397283], [-1.355632, 2.345795, 8.519804], [-1.350691, 3.907614, 10.654051], [-2.699868, 4.68851, 0.004883], [-2.701555, 6.247379, 2.140515], [-2.703387, 4.686478, 4.266852], [-2.700894, 6.24642, 6.397283], [-2.703387, 4.686478, 8.527714], [-2.701555, 6.247379, 10.654051], [-4.052474, 7.003591, 0.004883], [-4.046795, 8.584788, 2.149999], [-4.056601, 7.024009, 4.274762], [-4.058632, 8.591622, 6.397283], [-4.056601, 7.024009, 8.519804], [-4.046795, 8.584788, 10.644567], [2.727122, 0.014412, 0.004883], [2.699952, 1.562169, 2.13336], [2.707376, 0.007777, 4.274762], [2.704066, 1.564544, 6.397283], [2.707376, 0.007777, 8.519804], [2.699952, 1.562169, 10.661206], [1.37314, 2.359578, 0.004883], [1.352579, 3.907614, 2.140515], [1.357521, 2.345795, 4.274762], [1.353079, 3.908666, 6.397283], [1.357521, 2.345795, 8.519804], [1.352579, 3.907614, 10.654051], [0.000944, 4.682861, 0.004883], [0.000944, 6.247824, 2.134292], [0.000944, 4.687279, 4.267113], [0.000944, 6.247824, 6.397283], [0.000944, 4.687279, 8.527453], [0.000944, 6.247824, 10.660274], [-1.354353, 7.030306, 0.004883], [-1.34992, 8.58848, 2.140515], [-1.350528, 7.028097, 4.267113], [-1.348759, 8.588387, 6.397283], [-1.350528, 7.028097, 8.527453], [-1.34992, 8.58848, 10.654051], [5.408344, 0.000562, 0.004883], [5.408344, 1.564246, 2.135486], [5.408344, 0.004625, 4.266852], [5.408344, 1.565916, 6.397283], [5.408344, 0.004625, 8.527714], [5.408344, 1.564246, 10.65908], [4.055575, 2.344839, 0.004883], [4.055946, 3.906668, 2.135486], [4.055667, 2.344892, 4.264881], [4.057393, 3.905833, 6.397283], [4.055667, 2.344892, 8.529685], [4.055946, 3.906668, 10.65908], [2.701756, 4.68851, 0.004883], [2.703443, 6.247379, 2.140515], [2.705275, 4.686478, 4.266852], [2.702782, 6.24642, 6.397283], [2.705275, 4.686478, 8.527714], [2.703443, 6.247379, 10.654051], [1.356242, 7.030306, 0.004883], [1.351808, 8.58848, 2.140515], [1.352416, 7.028097, 4.267113], [1.350647, 8.588387, 6.397283], [1.352416, 7.028097, 8.527453], [1.351808, 8.58848, 10.654051], [8.089566, 0.014412, 0.004883], [8.116736, 1.562169, 2.13336], [8.109312, 0.007777, 4.274762], [8.112622, 1.564544, 6.397283], [8.109312, 0.007777, 8.519804], [8.116736, 1.562169, 10.661206], [6.761113, 2.344839, 0.004883], [6.760742, 3.906668, 2.135486], [6.761021, 2.344892, 4.264881], [6.759295, 3.905833, 6.397283], [6.761021, 2.344892, 8.529685], [6.760742, 3.906668, 10.65908], [5.408344, 4.687903, 0.004883], [5.408344, 6.253242, 2.13336], [5.408344, 4.687797, 4.264881], [5.408344, 6.248492, 6.397283], [5.408344, 4.687797, 8.529685], [5.408344, 6.253242, 10.661206], [4.054362, 7.003591, 0.004883], [4.048683, 8.584788, 2.149999], [4.058489, 7.024009, 4.274762], [4.060521, 8.591622, 6.397283], [4.058489, 7.024009, 8.519804], [4.048683, 8.584788, 10.644567]]}, "relaxed_by_dft_angstrom": {"symbols": ["Ti", "Ru", "Ru", "Ru", "Ru", "Ru", "Ru", "Ru", "Ru", "Ru", "Ru", "Ru", "Ru", "Ru", "Ru", "Ru", "Ru", "Ru", "Ru", "Ru", "Ru", "Ru", "Ru", "Ru", "Ru", "Ru", "Ru", "Ru", "Ru", "Ru", "Ru", "Ru", "Ru", "Ru", "Ru", "Ru", "Ru", "Ru", "Ru", "Ru", "Ru", "Ru", "Ru", "Ru", "Ru", "Ru", "Ru", "Ru", "Ru", "Ru", "Ru", "Ru", "Ru", "Ru", "Ru", "Ru", "Ru", "Ru", "Ru", "Ru", "Ru", "Ru", "Ru", "Ru", "Ru", "Ru", "Ru", "Ru", "Ru", "Ru", "Ru", "Ru", "Ru", "Ru", "Ru", "Ru", "Ru", "Ru", "Ru", "Ru", "Ru", "Ru", "Ru", "Ru", "Ru", "Ru", "Ru", "Ru", "Ru", "Ru", "Ru", "Ru", "Ru", "Ru", "Ru", "Ru"], "cell": [[10.8148, 0.0, 0.0], [-5.4074, 9.365892, 0.0], [0.0, 0.0, 12.7848]], "positions": [[0.000944, 0.003896, 0.004883], [0.000944, 1.574664, 2.152665], [0.000944, 0.003896, 4.254902], [0.000944, 1.563809, 6.397283], [0.000944, 0.003896, 8.539664], [0.000944, 1.574664, 10.641901], [-1.368528, 2.359562, 0.004883], [-1.350961, 3.905566, 2.140699], [-1.358745, 2.345462, 4.274671], [-1.351521, 3.909417, 6.397283], [-1.358745, 2.345462, 8.519895], [-1.350961, 3.905566, 10.653867], [-2.699315, 4.688829, 0.004883], [-2.703463, 6.248169, 2.140699], [-2.70403, 4.686107, 4.26907], [-2.700408, 6.245759, 6.397283], [-2.70403, 4.686107, 8.525496], [-2.703463, 6.248169, 10.653867], [-4.051126, 7.005957, 0.004883], [-4.046131, 8.584404, 2.152665], [-4.058446, 7.02148, 4.274671], [-4.055532, 8.589832, 6.397283], [-4.058446, 7.02148, 8.519895], [-4.046131, 8.584404, 10.641901], [2.725747, 0.012061, 0.004883], [2.698709, 1.561452, 2.132444], [2.708644, 0.010639, 4.274671], [2.703493, 1.564214, 6.397283], [2.708644, 0.010639, 8.519895], [2.698709, 1.561452, 10.662122], [1.370417, 2.359562, 0.004883], [1.352849, 3.905566, 2.140699], [1.360633, 2.345462, 4.274671], [1.353409, 3.909417, 6.397283], [1.360633, 2.345462, 8.519895], [1.352849, 3.905566, 10.653867], [0.000944, 4.682425, 0.004883], [0.000944, 6.247824, 2.136138], [0.000944, 4.687753, 4.267111], [0.000944, 6.247824, 6.397283], [0.000944, 4.687753, 8.527455], [0.000944, 6.247824, 10.658428], [-1.354732, 7.030524, 0.004883], [-1.351559, 8.589737, 2.140699], [-1.350117, 7.02786, 4.267111], [-1.347943, 8.588297, 6.397283], [-1.350117, 7.02786, 8.527455], [-1.351559, 8.589737, 10.653867], [5.408344, -7.7e-05, 0.004883], [5.408344, 1.564235, 2.135799], [5.408344, 0.005368, 4.26907], [5.408344, 1.565642, 6.397283], [5.408344, 0.005368, 8.525496], [5.408344, 1.564235, 10.658767], [4.051645, 2.34257, 0.004883], [4.055937, 3.906673, 2.135799], [4.055398, 2.344736, 4.264585], [4.057155, 3.90597, 6.397283], [4.055398, 2.344736, 8.529981], [4.055937, 3.906673, 10.658767], [2.701203, 4.688829, 0.004883], [2.705351, 6.248169, 2.140699], [2.705918, 4.686107, 4.26907], [2.702296, 6.245759, 6.397283], [2.705918, 4.686107, 8.525496], [2.705351, 6.248169, 10.653867], [1.35662, 7.030524, 0.004883], [1.353447, 8.589737, 2.140699], [1.352005, 7.02786, 4.267111], [1.349831, 8.588297, 6.397283], [1.352005, 7.02786, 8.527455], [1.353447, 8.589737, 10.653867], [8.090941, 0.012061, 0.004883], [8.117979, 1.561452, 2.132444], [8.108045, 0.010639, 4.274671], [8.113195, 1.564214, 6.397283], [8.108045, 0.010639, 8.519895], [8.117979, 1.561452, 10.662122], [6.765043, 2.34257, 0.004883], [6.760751, 3.906673, 2.135799], [6.76129, 2.344736, 4.264585], [6.759533, 3.90597, 6.397283], [6.76129, 2.344736, 8.529981], [6.760751, 3.906673, 10.658767], [5.408344, 4.692441, 0.004883], [5.408344, 6.254678, 2.132444], [5.408344, 4.688108, 4.264585], [5.408344, 6.249153, 6.397283], [5.408344, 4.688108, 8.529981], [5.408344, 6.254678, 10.662122], [4.053014, 7.005957, 0.004883], [4.048019, 8.584404, 2.152665], [4.060334, 7.02148, 4.274671], [4.05742, 8.589832, 6.397283], [4.060334, 7.02148, 8.519895], [4.048019, 8.584404, 10.641901]]}}, {"cell": "close-packed stack, pure, with no fault", "k_mesh": [17, 17, 6], "energy_eV": -141376.86864928063, "stress_GPa": [[-0.0061, -0.0, -0.0], [-0.0, -0.0061, 0.0], [-0.0, 0.0, -0.0593]], "total_site_moment_bohr_magnetons": 0.0, "start_made_by": "the ideal lattice", "start_angstrom": {"symbols": ["Ru", "Ru", "Ru", "Ru", "Ru", "Ru", "Ru", "Ru", "Ru", "Ru", "Ru", "Ru", "Ru", "Ru", "Ru", "Ru", "Ru", "Ru", "Ru", "Ru", "Ru", "Ru", "Ru", "Ru"], "cell": [[5.408, 0.0, 0.0], [2.704, 4.683465, 0.0], [0.0, 0.0, 12.786]], "positions": [[0.0, 0.0, 0.0], [6.76, 3.902888, 2.131], [1.352, 2.341733, 0.0], [5.408, 1.561155, 2.131], [2.704, 0.0, 0.0], [4.056, 3.902888, 2.131], [4.056, 2.341733, 0.0], [2.704, 1.561155, 2.131], [0.0, 0.0, 4.262], [6.76, 3.902888, 6.393], [1.352, 2.341733, 4.262], [5.408, 1.561155, 6.393], [2.704, 0.0, 4.262], [4.056, 3.902888, 6.393], [4.056, 2.341733, 4.262], [2.704, 1.561155, 6.393], [0.0, 0.0, 8.524], [6.76, 3.902888, 10.655], [1.352, 2.341733, 8.524], [5.408, 1.561155, 10.655], [2.704, 0.0, 8.524], [4.056, 3.902888, 10.655], [4.056, 2.341733, 8.524], [2.704, 1.561155, 10.655]]}, "relaxed_by_dft_angstrom": {"symbols": ["Ru", "Ru", "Ru", "Ru", "Ru", "Ru", "Ru", "Ru", "Ru", "Ru", "Ru", "Ru", "Ru", "Ru", "Ru", "Ru", "Ru", "Ru", "Ru", "Ru", "Ru", "Ru", "Ru", "Ru"], "cell": [[5.408, 0.0, 0.0], [2.704, 4.683465, 0.0], [0.0, 0.0, 12.786]], "positions": [[-0.0, 0.0, -0.0], [6.76, 3.902888, 2.131], [1.352, 2.341733, -0.0], [5.408, 1.561155, 2.131], [2.704, 0.0, -0.0], [4.056, 3.902888, 2.131], [4.056, 2.341733, -0.0], [2.704, 1.561155, 2.131], [-0.0, 0.0, 4.262], [6.76, 3.902888, 6.393], [1.352, 2.341733, 4.262], [5.408, 1.561155, 6.393], [2.704, 0.0, 4.262], [4.056, 3.902888, 6.393], [4.056, 2.341733, 4.262], [2.704, 1.561155, 6.393], [-0.0, 0.0, 8.524], [6.76, 3.902888, 10.655], [1.352, 2.341733, 8.524], [5.408, 1.561155, 10.655], [2.704, 0.0, 8.524], [4.056, 3.902888, 10.655], [4.056, 2.341733, 8.524], [2.704, 1.561155, 10.655]]}}, {"cell": "close-packed stack, pure, with a fault", "k_mesh": [17, 17, 6], "energy_eV": -141375.7587891387, "stress_GPa": [[0.8181, -0.0008, 0.0001], [-0.0008, 0.8171, -0.0001], [0.0001, -0.0001, -4.6224]], "total_site_moment_bohr_magnetons": 0.0, "start_made_by": "the ideal lattice", "start_angstrom": {"symbols": ["Ru", "Ru", "Ru", "Ru", "Ru", "Ru", "Ru", "Ru", "Ru", "Ru", "Ru", "Ru", "Ru", "Ru", "Ru", "Ru", "Ru", "Ru", "Ru", "Ru", "Ru", "Ru", "Ru", "Ru"], "cell": [[5.408, 0.0, 0.0], [2.704, 4.683465, 0.0], [-1.352, 0.780578, 12.786]], "positions": [[0.0, 0.0, 0.0], [6.76, 3.902888, 2.131], [1.352, 2.341733, 0.0], [5.408, 1.561155, 2.131], [2.704, 0.0, 0.0], [4.056, 3.902888, 2.131], [4.056, 2.341733, 0.0], [2.704, 1.561155, 2.131], [2.704, 4.683465, 4.262], [1.352, 3.902888, 6.393], [1.352, 2.341733, 4.262], [0.0, 1.561155, 6.393], [5.408, 4.683465, 4.262], [4.056, 3.902888, 6.393], [4.056, 2.341733, 4.262], [2.704, 1.561155, 6.393], [2.704, 4.683465, 8.524], [1.352, 3.902888, 10.655], [1.352, 2.341733, 8.524], [0.0, 1.561155, 10.655], [5.408, 4.683465, 8.524], [4.056, 3.902888, 10.655], [4.056, 2.341733, 8.524], [2.704, 1.561155, 10.655]]}, "relaxed_by_dft_angstrom": {"symbols": ["Ru", "Ru", "Ru", "Ru", "Ru", "Ru", "Ru", "Ru", "Ru", "Ru", "Ru", "Ru", "Ru", "Ru", "Ru", "Ru", "Ru", "Ru", "Ru", "Ru", "Ru", "Ru", "Ru", "Ru"], "cell": [[5.408, 0.0, 0.0], [2.704, 4.683465, 0.0], [-1.352, 0.780578, 12.786]], "positions": [[3.4e-05, -2e-05, 0.042559], [6.760016, 3.902878, 2.158645], [1.352034, 2.341713, 0.042559], [5.408016, 1.561146, 2.158645], [2.704034, -2e-05, 0.042559], [4.056016, 3.902878, 2.158645], [4.056034, 2.341713, 0.042559], [2.704016, 1.561146, 2.158645], [2.704011, 4.683459, 4.260442], [1.351989, 3.902894, 6.394558], [1.352011, 2.341726, 4.260442], [-1.1e-05, 1.561162, 6.394558], [5.408011, 4.683459, 4.260442], [4.055989, 3.902894, 6.394558], [4.056011, 2.341726, 4.260442], [2.703989, 1.561162, 6.394558], [2.703984, 4.683475, 8.496355], [1.351966, 3.902908, 10.612441], [1.351984, 2.341742, 8.496355], [-3.4e-05, 1.561175, 10.612441], [5.407984, 4.683475, 8.496355], [4.055966, 3.902908, 10.612441], [4.055984, 2.341742, 8.496355], [2.703966, 1.561175, 10.612441]]}}, {"cell": "close-packed stack, one Ti, with no fault", "k_mesh": [17, 17, 6], "energy_eV": -137991.7650989451, "stress_GPa": [[0.4387, -0.0, -0.0], [-0.0, 0.4387, -0.0], [-0.0, -0.0, -1.1966]], "total_site_moment_bohr_magnetons": 0.0, "start_made_by": "the ideal lattice", "start_angstrom": {"symbols": ["Ti", "Ru", "Ru", "Ru", "Ru", "Ru", "Ru", "Ru", "Ru", "Ru", "Ru", "Ru", "Ru", "Ru", "Ru", "Ru", "Ru", "Ru", "Ru", "Ru", "Ru", "Ru", "Ru", "Ru"], "cell": [[5.418, 0.0, 0.0], [2.709, 4.692126, 0.0], [0.0, 0.0, 12.807]], "positions": [[0.0, 0.0, 0.0], [6.7725, 3.910105, 2.1345], [1.3545, 2.346063, 0.0], [5.418, 1.564042, 2.1345], [2.709, 0.0, 0.0], [4.0635, 3.910105, 2.1345], [4.0635, 2.346063, 0.0], [2.709, 1.564042, 2.1345], [0.0, 0.0, 4.269], [6.7725, 3.910105, 6.4035], [1.3545, 2.346063, 4.269], [5.418, 1.564042, 6.4035], [2.709, 0.0, 4.269], [4.0635, 3.910105, 6.4035], [4.0635, 2.346063, 4.269], [2.709, 1.564042, 6.4035], [0.0, 0.0, 8.538], [6.7725, 3.910105, 10.6725], [1.3545, 2.346063, 8.538], [5.418, 1.564042, 10.6725], [2.709, 0.0, 8.538], [4.0635, 3.910105, 10.6725], [4.0635, 2.346063, 8.538], [2.709, 1.564042, 10.6725]]}, "relaxed_by_dft_angstrom": {"symbols": ["Ti", "Ru", "Ru", "Ru", "Ru", "Ru", "Ru", "Ru", "Ru", "Ru", "Ru", "Ru", "Ru", "Ru", "Ru", "Ru", "Ru", "Ru", "Ru", "Ru", "Ru", "Ru", "Ru", "Ru"], "cell": [[5.418, 0.0, 0.0], [2.709, 4.692126, 0.0], [0.0, 0.0, 12.807]], "positions": [[0.0, -0.0, 0.0], [6.765929, 3.906311, 2.165894], [1.368391, 2.338043, -0.0], [5.418, 1.571629, 2.165894], [2.709, 0.01604, -0.0], [4.070071, 3.906311, 2.165894], [4.049609, 2.338043, -0.0], [2.709, 1.564042, 2.115777], [-0.0, -0.0, 4.266265], [6.777226, 3.912834, 6.4035], [1.367606, 2.338496, 4.286413], [5.418, 1.558584, 6.4035], [2.709, 0.015134, 4.286413], [4.058774, 3.912834, 6.4035], [4.050394, 2.338496, 4.286413], [2.709, 1.564042, 6.4035], [0.0, -0.0, 8.540735], [6.765929, 3.906311, 10.641106], [1.367606, 2.338496, 8.520587], [5.418, 1.571629, 10.641106], [2.709, 0.015134, 8.520587], [4.070071, 3.906311, 10.641106], [4.050394, 2.338496, 8.520587], [2.709, 1.564042, 10.691223]]}}, {"cell": "close-packed stack, one Ti in layer 1 from a fault", "k_mesh": [17, 17, 6], "energy_eV": -137990.9529254877, "stress_GPa": [[0.8881, 0.0065, -0.0043], [0.0065, 0.8956, 0.0025], [-0.0043, 0.0025, -5.0332]], "total_site_moment_bohr_magnetons": 0.0, "start_made_by": "the ideal lattice", "start_angstrom": {"symbols": ["Ti", "Ru", "Ru", "Ru", "Ru", "Ru", "Ru", "Ru", "Ru", "Ru", "Ru", "Ru", "Ru", "Ru", "Ru", "Ru", "Ru", "Ru", "Ru", "Ru", "Ru", "Ru", "Ru", "Ru"], "cell": [[5.418, 0.0, 0.0], [2.709, 4.692126, 0.0], [-1.3545, 0.782021, 12.807]], "positions": [[0.0, 0.0, 0.0], [6.7725, 3.910105, 2.1345], [1.3545, 2.346063, 0.0], [5.418, 1.564042, 2.1345], [2.709, 0.0, 0.0], [4.0635, 3.910105, 2.1345], [4.0635, 2.346063, 0.0], [2.709, 1.564042, 2.1345], [2.709, 4.692126, 4.269], [1.3545, 3.910105, 6.4035], [1.3545, 2.346063, 4.269], [0.0, 1.564042, 6.4035], [5.418, 4.692126, 4.269], [4.0635, 3.910105, 6.4035], [4.0635, 2.346063, 4.269], [2.709, 1.564042, 6.4035], [2.709, 4.692126, 8.538], [1.3545, 3.910105, 10.6725], [1.3545, 2.346063, 8.538], [-0.0, 1.564042, 10.6725], [5.418, 4.692126, 8.538], [4.0635, 3.910105, 10.6725], [4.0635, 2.346063, 8.538], [2.709, 1.564042, 10.6725]]}, "relaxed_by_dft_angstrom": {"symbols": ["Ti", "Ru", "Ru", "Ru", "Ru", "Ru", "Ru", "Ru", "Ru", "Ru", "Ru", "Ru", "Ru", "Ru", "Ru", "Ru", "Ru", "Ru", "Ru", "Ru", "Ru", "Ru", "Ru", "Ru"], "cell": [[5.418, 0.0, 0.0], [2.709, 4.692126, 0.0], [-1.3545, 0.782021, 12.807]], "positions": [[-0.000472, 0.000273, 0.012959], [6.774259, 3.910331, 2.192239], [1.342412, 2.353042, 0.040121], [5.418683, 1.562406, 2.192239], [2.707844, -0.014652, 0.03985], [4.063287, 3.910228, 2.19073], [4.075611, 2.35439, 0.03985], [2.709546, 1.563727, 2.129776], [2.710217, 4.691423, 4.266445], [1.356744, 3.916365, 6.411606], [1.362188, 2.341624, 4.291829], [-0.004299, 1.558969, 6.411606], [5.417302, 4.700037, 4.284862], [4.062134, 3.910894, 6.416699], [4.0563, 2.342712, 4.284862], [2.714002, 1.561154, 6.388873], [2.711662, 4.690589, 8.497225], [1.350221, 3.868852, 10.603816], [1.354922, 2.345819, 8.491128], [0.033587, 1.588374, 10.603816], [5.415082, 4.692715, 8.507724], [4.069112, 3.906865, 10.666641], [4.061531, 2.348296, 8.507724], [2.672125, 1.585332, 10.597382]]}}, {"cell": "close-packed stack, one Ti in layer 2 from a fault", "k_mesh": [17, 17, 6], "energy_eV": -137990.76066163828, "stress_GPa": [[1.005, -0.0497, -0.0371], [-0.0497, 0.9476, 0.0214], [-0.0371, 0.0214, -5.016]], "total_site_moment_bohr_magnetons": 0.0, "start_made_by": "the ideal lattice", "start_angstrom": {"symbols": ["Ru", "Ti", "Ru", "Ru", "Ru", "Ru", "Ru", "Ru", "Ru", "Ru", "Ru", "Ru", "Ru", "Ru", "Ru", "Ru", "Ru", "Ru", "Ru", "Ru", "Ru", "Ru", "Ru", "Ru"], "cell": [[5.418, 0.0, 0.0], [2.709, 4.692126, 0.0], [-1.3545, 0.782021, 12.807]], "positions": [[0.0, 0.0, 0.0], [6.7725, 3.910105, 2.1345], [1.3545, 2.346063, 0.0], [5.418, 1.564042, 2.1345], [2.709, 0.0, 0.0], [4.0635, 3.910105, 2.1345], [4.0635, 2.346063, 0.0], [2.709, 1.564042, 2.1345], [2.709, 4.692126, 4.269], [1.3545, 3.910105, 6.4035], [1.3545, 2.346063, 4.269], [0.0, 1.564042, 6.4035], [5.418, 4.692126, 4.269], [4.0635, 3.910105, 6.4035], [4.0635, 2.346063, 4.269], [2.709, 1.564042, 6.4035], [2.709, 4.692126, 8.538], [1.3545, 3.910105, 10.6725], [1.3545, 2.346063, 8.538], [-0.0, 1.564042, 10.6725], [5.418, 4.692126, 8.538], [4.0635, 3.910105, 10.6725], [4.0635, 2.346063, 8.538], [2.709, 1.564042, 10.6725]]}, "relaxed_by_dft_angstrom": {"symbols": ["Ru", "Ti", "Ru", "Ru", "Ru", "Ru", "Ru", "Ru", "Ru", "Ru", "Ru", "Ru", "Ru", "Ru", "Ru", "Ru", "Ru", "Ru", "Ru", "Ru", "Ru", "Ru", "Ru", "Ru"], "cell": [[5.418, 0.0, 0.0], [2.709, 4.692126, 0.0], [-1.3545, 0.782021, 12.807]], "positions": [[0.029624, 0.026259, 0.007018], [6.774179, 3.909136, 2.137533], [1.346571, 2.307278, 0.007018], [5.40405, 1.572096, 2.162066], [2.673217, 0.02066, 0.003893], [4.064767, 3.891517, 2.163045], [4.072444, 2.340899, 0.065982], [2.725731, 1.572239, 2.163045], [2.714939, 4.695577, 4.294545], [1.355525, 3.909513, 6.388117], [1.354481, 2.339194, 4.294545], [-0.010451, 1.570076, 6.426821], [5.411439, 4.695914, 4.297793], [4.063776, 3.897903, 6.425012], [4.06356, 2.346028, 4.259319], [2.719706, 1.569904, 6.425012], [2.704988, 4.689215, 8.510866], [1.339585, 3.918716, 10.609041], [1.355015, 2.350994, 8.510866], [0.006695, 1.560177, 10.641473], [5.419911, 4.691023, 8.517214], [4.079035, 3.925732, 10.628866], [4.061982, 2.346939, 8.50204], [2.703234, 1.542775, 10.628866]]}}, {"cell": "close-packed stack, one Ti in layer 3 from a fault", "k_mesh": [17, 17, 6], "energy_eV": -137990.6627090857, "stress_GPa": [[1.3085, -0.0208, 0.0178], [-0.0208, 1.2845, -0.0103], [0.0178, -0.0103, -5.5319]], "total_site_moment_bohr_magnetons": 0.0, "start_made_by": "the ideal lattice", "start_angstrom": {"symbols": ["Ru", "Ru", "Ru", "Ru", "Ru", "Ru", "Ru", "Ru", "Ti", "Ru", "Ru", "Ru", "Ru", "Ru", "Ru", "Ru", "Ru", "Ru", "Ru", "Ru", "Ru", "Ru", "Ru", "Ru"], "cell": [[5.418, 0.0, 0.0], [2.709, 4.692126, 0.0], [-1.3545, 0.782021, 12.807]], "positions": [[0.0, 0.0, 0.0], [6.7725, 3.910105, 2.1345], [1.3545, 2.346063, 0.0], [5.418, 1.564042, 2.1345], [2.709, 0.0, 0.0], [4.0635, 3.910105, 2.1345], [4.0635, 2.346063, 0.0], [2.709, 1.564042, 2.1345], [2.709, 4.692126, 4.269], [1.3545, 3.910105, 6.4035], [1.3545, 2.346063, 4.269], [0.0, 1.564042, 6.4035], [5.418, 4.692126, 4.269], [4.0635, 3.910105, 6.4035], [4.0635, 2.346063, 4.269], [2.709, 1.564042, 6.4035], [2.709, 4.692126, 8.538], [1.3545, 3.910105, 10.6725], [1.3545, 2.346063, 8.538], [-0.0, 1.564042, 10.6725], [5.418, 4.692126, 8.538], [4.0635, 3.910105, 10.6725], [4.0635, 2.346063, 8.538], [2.709, 1.564042, 10.6725]]}, "relaxed_by_dft_angstrom": {"symbols": ["Ru", "Ru", "Ru", "Ru", "Ru", "Ru", "Ru", "Ru", "Ti", "Ru", "Ru", "Ru", "Ru", "Ru", "Ru", "Ru", "Ru", "Ru", "Ru", "Ru", "Ru", "Ru", "Ru", "Ru"], "cell": [[5.418, 0.0, 0.0], [2.709, 4.692126, 0.0], [-1.3545, 0.782021, 12.807]], "positions": [[0.008953, -0.005169, 0.06685], [6.767279, 3.90854, 2.13689], [1.348695, 2.349414, 0.017999], [5.416745, 1.569346, 2.13689], [2.700966, -0.008493, 0.020459], [4.070331, 3.906161, 2.134283], [4.066838, 2.357267, 0.020459], [2.709782, 1.563591, 2.179798], [2.708558, 4.692381, 4.252231], [1.350624, 3.909231, 6.435194], [1.367263, 2.338694, 4.268657], [-0.001181, 1.567836, 6.435194], [5.417353, 4.707332, 4.268932], [4.066509, 3.908368, 6.434378], [4.050008, 2.33902, 4.268932], [2.710469, 1.563194, 6.393394], [2.708674, 4.692314, 8.507526], [1.345977, 3.889812, 10.632474], [1.36429, 2.340411, 8.525173], [0.013313, 1.581569, 10.632474], [5.418155, 4.703959, 8.522002], [4.074152, 3.903955, 10.641766], [4.05333, 2.340013, 8.522002], [2.696916, 1.571019, 10.616045]]}}], "run_times": ["r²SCAN lattice constants in the DFT code (2 atoms): 54 s on 16 vCPUs (Intel Xeon).", "r²SCAN equation of state in the DFT code (2 atoms): 19 s on 16 vCPUs (AMD EPYC).", "vibrations with the learned potential PET-OMat (96 atoms): 56 s on 16 vCPUs (AMD EPYC).", "search for sites, and vibrations, with the learned potential PET-OMat (96 atoms): 63 s on 16 vCPUs (Intel Xeon).", "r²SCAN relaxation, 4 runs (24 to 96 atoms): 39 to 354 s each on 16 vCPUs (AMD EPYC, Intel Xeon).", "r²SCAN relaxation, 4 runs (24 atoms): 171 to 1,188 s each on 60 vCPUs (AMD EPYC).", "search for states of lower symmetry with the learned potential PET-OMat (24 atoms): 11 s on 16 vCPUs (AMD EPYC)."]}